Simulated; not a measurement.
{"formula": "Ru3Rh5", "space_group": "Pmm2", "property": "optical response and colour of a metal", "method": {"name": "r²SCAN", "program": "dft", "known_error": "In our tests on 21 metals, its reflectance near 633 nm missed the measured one by 4 percentage points in the median, but by 19 to 28 in copper, TiN and AuAl₂, and in an earlier test by 38 in VN."}, "notes": ["The spectrum is that of independent particles, without local fields or spin–orbit coupling. The free electrons' damping isn't calculated, but taken as 0.1 eV. The transitions between bands are smeared by 0.1 eV, and their lifetimes, which would smooth peaks and dips, are left out.", "A reflectance is a flat surface's at normal incidence, and the colour is that of its mirror reflection in daylight. They and ε are means over polarisations. The film is free-standing and has that mean ε, and the sunlight is AM1.5G. The sphere is far smaller than the wavelength, and a value for a range is a mean over photon energy.", "The lowest plasmon is taken as the first energy at which ε₁ rises through zero with an ε₂ under 2, or under 5 if that zero is sharp. The strongest peak of energy loss can lie far higher. Over 8 eV ε₁ often grazes zero, so the plasmon can be many eV wide, and another zero could have counted. Its energy hasn't been tested against measurement."], "values": {"unscreened_plasma_energy_of_free_electrons_eV": 6.01, "least_unscreened_plasma_energy_over_polarisations_eV": 4.96, "polarisation_of_plasmon_and_onset": "along a", "lowest_plasmon_eV": 9.94, "interband_onset_eV": null, "reflectance_percent": {"450 nm": 74, "550 nm": 74, "633 nm": 73, "650 nm": 73}, "permittivity_at_633_nm": {"ε1": -18, "ε2": 46}, "interband_ε2": {"0.5 eV": 201, "0.75 eV": 122, "1 eV": 79, "1.25 eV": 62, "1.5 eV": 52, "2 eV": 45, "3 eV": 26, "5 eV": 6.1}, "plasmonic_quality_−ε1/ε2_at_633_nm": 0.39, "colour_CIELAB": {"L*": 89, "a*": 0, "b*": 0, "C*": 0}, "sunlight_absorbed_by_an_opaque_piece_percent": 23, "daylight_through_a_10_nm_film_percent": 7, "width_of_hyperbolic_range_eV": 0.0, "absorption_of_a_small_sphere_in_water_um2_per_um3": {"400 to 700 nm": 6.0, "700 to 1350 nm": 2.0}, "mean_interband_ε2_from_800_to_2500_nm": 95}, "structure": {"cell": {"a": 2.704, "b": 4.294, "c": 9.4}, "sites": [["Ru", "1a", 0, 0, 0], ["Ru", "1b", 0, 0.5, 0.1612], ["Ru", "1c", 0.5, 0, 0.2432], ["Rh", "1a", 0, 0, 0.4937], ["Rh", "1b", 0, 0.5, 0.6609], ["Rh", "1c", 0.5, 0, 0.7489], ["Rh", "1d", 0.5, 0.5, 0.4081], ["Rh", "1d", 0.5, 0.5, 0.9151]], "relaxed_in": "r²SCAN", "starting_structure": "a calculated one from the Alexandria database"}, "ground_state": {"method": "r²SCAN", "program": "dft", "energy_above_hull_meV_per_atom": 19, "magnetic_order": "none"}, "notes_on_the_results": {"notes": ["The free electrons' plasma energy is 6.01 eV (6.6 along a, 6.4 along b and 5.0 along c). The plasmon is given for light polarised along a, where the crystal conducts best. With the transitions between bands, the lowest plasmon lies at 9.94 eV, where that polarisation's ε₁ rises through zero and ε₂, with the free electrons' part, is 1.0.", "For light polarised along a, the ε₂ of the transitions between bands is already over 1 at 0.3 eV, the lowest energy that is looked at, so no onset is given. A clear window, in which it stays under 1 just above the plasmon, is looked for only where the plasmon lies under 5 eV.", "At 633 nm, depending on the polarisation, it reflects 71% along a, 78% along b and 72% along c, a contrast of 7 points.", "The absorption of a small sphere of it in water has no strong, clear peak between 0.5 and 5 eV, but rises to 45 μm² per μm³ by 5 eV. The sphere's plasmon needs ε₁ near −3.5 and a small ε₂."]}, "run_times": {"this_property": ["r²SCAN single point with independent-particle optics (8 atoms, 576 k-points, 288-point k-mesh for the optics, 145 bands, k·p interpolation between the k-points): 2.9 min on 4 vCPUs (AMD EPYC)."]}}